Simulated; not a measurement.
{"formula": "Cu2ZnSiTeS3", "space_group": "Cm", "property": "second-order optical susceptibility", "method": {"name": "r²SCAN perturbation theory to third order, for the electrons at low frequency with the ions held", "program": "The DFT code, with our own scripts for the figures over directions", "known_error": "In our tests on CdTe, ZnGeP₂, GaAs and ZnO, whose gaps in r²SCAN are under 1.5 eV, the largest entries were 1.2, 1.2, 1.35 and 3.2 times those measured with infrared light (ZnO's by Zu et al., arXiv:2304.14532), and a smaller entry was far rougher."}, "notes": ["The response has local fields but no excitons, and keeps r²SCAN's own gap, which is about 1.2 eV on its k-mesh, though a mesh can miss the band edges.", "d is half of χ⁽²⁾, in Voigt's notation with x along a, y along b and z normal to both. Symmetry, and Kleinman's at low frequency, gives the entries that aren't listed, and all change sign in the inverted crystal.", "A powder's d is Kurtz and Perry's root mean square over orientations, which ignores phase matching. The largest d is a size, without its sign.", "Copper's filled 3d levels lie too high in r²SCAN, which often makes the gap far too narrow, so the electrons' response may be several times too large.", "The values leave out spin–orbit coupling.", "The remaining notes are on the crystal's structure and ground state.", "r²SCAN puts Cu's and Ag's filled d levels too high, so such a compound's gap is typically 0.6 to 1.1 eV too narrow, and can close."], "structure": {"cell": {"a": 7.723, "b": 7.565, "c": 6.612, "beta": 124.77}, "sites": [["Cu", "4b", 0, 0.2187, 0], ["Zn", "2a", 0.4912, 0, 0.46], ["Si", "2a", 0.9632, 0, 0.4617], ["Te", "2a", 0.3554, 0, 0.7403], ["S", "2a", 0.8618, 0, 0.7052], ["S", "4b", 0.3581, 0.2681, 0.2246]], "relaxed_in": "r²SCAN", "starting_structure": "a calculated one from the Open Quantum Materials Database"}, "values": {"powder_d_pm_per_V": 20.4, "largest_d_with_pump_and_harmonic_polarised_alike_pm_per_V": 43.7, "light_polarised_for_that_d": "at θ = 44° from z and φ = 0° from x", "d_pm_per_V": {"d31": 22.1, "d33": 17.3, "d13": 11.9, "d12": 5.21, "d11": 4.18, "d32": 3.21}, "refractive_indices_for_light_polarised": {"along b": 2.713, "at θ = 73° from z and φ = 180° from x": 2.769, "at θ = 17° from z and φ = 0° from x": 2.846}, "miller_ratio_pm_per_V": 0.068}, "ground_state": {"method": "r²SCAN", "program": "dft", "energy_above_hull_meV_per_atom": 50, "magnetic_order": "none"}, "notes_on_the_results": {"notes": ["Miller's ratio is the powder's d over the cube of the mean linear susceptibility. The run bounds its own numerical error at 0.06 pm/V in an entry of d."]}, "run_times": {"this_property": ["r²SCAN DFPT Raman tensors and χ⁽²⁾ with their ground state (8 atoms, 100 k-points, 567-point k-mesh for the density and further k-points of its own for the field's response): 9.6 min on 16 vCPUs (AMD EPYC)."]}}